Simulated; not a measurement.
{"formula": "SrIr4In8", "space_group": "I4/mmm", "property": "orbital make-up of the electronic states", "method": {"name": "r²SCAN, with Löwdin's projections of the states", "program": "our DFT code", "known_error": "In our tests on 61 crystals, our DFT code and VASP agreed within 0.05 eV on a centre and 1 point on a share nine times in ten, but another choice of orbitals often changes a share by 10 to 60% of itself, and typically moves a centre by 0.1 eV, or by 0.3 for an early metal's d and 0.7 for a metal's p."}, "notes": ["Our DFT code projects the states on free atoms' orbitals, made orthogonal by Löwdin's method, and our own script averages over energy, so counts and shares are approximate.", "A shell's centre is the mean energy of the middle 80% of its filled states, over all its element's atoms, and its marks are the means around their 10% and 90% points. Its count includes its share of the bonds, so a formally empty shell has one too.", "Energies are from the Fermi level, and states are counted down to −12 eV, or −17 for In 5s and In 5p. A shell may have gaps between its marks, so its centre is a mean and needn't be a level. Weight in a distant band can pull a mark far out, and the centre too.", "Densities of states are of both spins, and are converged to about 5%, except beside narrow peaks and in dips. Those at the Fermi level are averaged over about 0.1 eV, so beside a steep edge they take in its tail.", "The rest of the states lies in shells that aren't named, such as most elements' outer s, or in no orbital, as between the atoms. Most metals' empty p shells aren't projected on, so their neighbours' counts and shares take in part of that weight.", "The empty d shell of Sr is projected on for the shares, and not for the counts.", "The d shell of Sr is wide enough to take in part of the neighbours' states, so its weight at the Fermi level can be too high.", "These states are calculated without spin–orbit coupling, which would split In 5p and Ir 5d."], "values": {"filled_shells": {"Ir 5d": {"electrons_per_atom": 8.2, "centre_eV": -2.44, "lower_mark_eV": -4.6, "upper_mark_eV": -0.7}, "In 5s": {"electrons_per_atom": 1.0, "centre_eV": -6.29, "lower_mark_eV": -9.4, "upper_mark_eV": -2.4}, "In 5p": {"electrons_per_atom": 2.1, "centre_eV": -3.83, "lower_mark_eV": -8.1, "upper_mark_eV": -0.7}}, "states_at_the_fermi_level_per_eV_per_atom": 0.52, "mean_states_per_eV_per_atom_in_ranges_from_the_fermi_level": {"−1.5 to 0 eV": 0.67, "−0.3 to 0 eV": 0.46, "0 to 0.3 eV": 0.43, "0 to 1.5 eV": 0.32}, "shares_at_the_fermi_level_percent": {"Ir 5d": 41, "In 5p": 40, "In 5s": 7, "Sr 4d": 6, "the rest": 6}, "states_at_the_fermi_level_per_eV_per_atom_of_its_element": {"Sr 4d": 0.42, "Ir 5d": 0.69, "In 5s": 0.058, "In 5p": 0.34}}, "structure": {"cell": {"a": 9.467, "c": 5.834}, "sites": [["Sr", "2a", 0, 0, 0], ["Ir", "8f", 0.25, 0.25, 0.25], ["In", "8i", 0.3371, 0, 0], ["In", "8j", 0.2764, 0.5, 0]], "relaxed_in": "r²SCAN", "starting_structure": "a calculated one from the Alexandria database"}, "ground_state": {"method": "r²SCAN", "program": "our DFT code", "energy_above_hull_meV_per_atom": 84, "magnetic_order": "none"}, "notes_on_the_results": {"notes": ["Within 1.5 eV of the Fermi level the density of states, per eV and atom and averaged over about 0.1 eV, is highest (1.04) at −0.85 eV. It stays above half of that from −1.63 to −0.28 eV, which reaches beyond those 1.5 eV. Within 1.5 eV of the Fermi level it is lowest (0.27) at the upper end of that range."]}, "run_times": {"this_property": ["Our DFT code, r²SCAN single point with density of states, 2 runs (13 atoms, 7×7×7 k-mesh, 13×13×13 k-mesh for the density of states): 33 to 37 s each on 16 vCPUs (AMD EPYC).", "Of these, the runs added for the analysis of the shells (methods run: r²SCAN) used 9.9 vCPU-minutes.", "Of these, the runs added for the analysis of the Fermi level (methods run: r²SCAN) used 8.8 vCPU-minutes.", "A calculation may also rest on runs that weren't added for it."]}}